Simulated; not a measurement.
{"material": "amorphous GeO₂", "defect": "interstitial Cl", "method": "These results are calculated by density functional theory, in the hybrid HSE06 unless a key names another functional. The film is modelled by 6 periodic cells, with no surface, which were chosen from 11 for a low energy and a wide gap. First the learned potential PET-MAD-S 1.6 quenched them from the melt at about 60 K/ps, with springs to keep hot anions from pairing. r²SCAN then aged each by keeping whichever of over 100 local disturbances lowered it, and r²SCAN+rVV10 relaxed it to zero stress. Plain r²SCAN then relaxed its atoms once more. Each site is a random hollow of a cell. The film only relaxes about the defect, and isn't melted or annealed with it, so an impurity that was there during growth may be bonded otherwise. The search can move the defect by a bond or more, and to another place at each charge. Our plane-wave PAW DFT code relaxed each charge at fixed volume and spin, first in r²SCAN (500 eV) from distorted starts and from the neighbouring charges' structures, and then in HSE06 (450 eV) from the best of those, at the k-point (¼, ¼, ¼), with Γ too for the band edges. Spin–orbit coupling and zero-point motion are left out. Charged cells have Kumagai and Oba's correction, and vertical levels that of Gake et al., both in our own code, with the film's dielectric constants from perturbation theory in r²SCAN, at Γ in one to three of its cells.", "known_error": "In our tests, mostly on vacancies, H and main-group guests in oxides and nitrides, a site's thermodynamic level in HSE06 moved by 0.05 eV in VASP at the same structures (root mean square), by 0.2 in a cell four times as large, and by 0.2 with 60% more starts, which moved a mean of six sites by 0.1. Most hardly moved, and a few by 1 eV or more. Those starts moved HSE06's vertical levels by 0.4 eV, and formation energies in both HSE06 and r²SCAN by 0.2, apart from two sites in Si₃N₄. Where we compared them, HSE06's gaps of such cells lay from about 1.5 eV under measured ones (SiO₂ and AlN) to about 1 over (Nb₂O₅), so whether a level near an edge is in a real film's gap isn't settled.", "check_against_measurements": "In HSE06, eleven vertical levels in amorphous oxides were 0.9 eV from measured absorption, photoemission and detrapping energies (root mean square), which misses our bar of 0.6, though an absorption also has the attraction that these leave out. The error in a change was 1.2 eV, against 2.1 for predicting none. HSE06's thermodynamic levels in two silicate glasses failed against redox potentials in melts: under 80% of pairs were in order, and changes were worse than predicting none. A melt compensates each charge and these cells don't, and the errors follow the defect's charge, by about 1 eV for each unit.", "definitions": "A level is the Fermi level at which two relaxed charges are equal in energy, whatever barrier lies between them. A vertical level keeps the atoms of its first charge, and has no attraction between electron and hole. Each method's edges are its own highest filled and lowest empty levels of the same cell with nothing added. They can be tail states, and they and the film's own traps can lie on the miscoordinated atoms that a fast quench leaves. U is the level at which a charge gains an electron less that at which it loses one. It is given only at sites where every carrier is on or beside the defect, so its mean needn't be the difference of the mean levels. A carrier counts as spread if under about half of it lies in a sphere of 15 atoms' volume. So small a cell can't hold a shallow, hydrogen-like state. A state with no unpaired electron is spin-restricted. Each method has its own state of each charge, which is the lowest that it found, except that one with a spread carrier has to be 0.7 eV lower to count, and one with a carrier trapped elsewhere 0.5 eV. Charges that weren't tried can be lower, as the film itself can trap further carriers. A bond is any contact within 0.45 Å of the covalent radii's sum that no third atom bridges at over 80°. Formation energies have the Fermi level at the method's own valence edge, and exchange atoms with Cl₂ molecules. They leave out what the glass itself gained, where undoing the defect shows a gain. An atom's spin or share is that in its Voronoi cell.", "charges_tried": ["+1", "0", "−1"], "site": "6 of 6", "place_angstrom": [6.92, 0.34, 4.27], "the_host_cells_atoms_by_number_of_bonds_in_r2scan": {"Ge": {"4": 36}, "O": {"2": 72}}, "structure_before_relaxing_made_from_the_r2scan_host": {"lattice_angstrom": [[12.216, -0.336, -0.375], [-0.352, 12.298, 0.174], [-0.378, 0.186, 11.481]], "positions_angstrom": {"Ge1": [4.86, 0.44, 0.19], "Ge2": [6.83, 8.52, 10.1], "Ge3": [-0.54, 3.35, 10.43], "Ge4": [0.73, 9.36, 10.86], "Ge5": [4.32, 2.21, 8.97], "Ge6": [9.07, 8.0, 1.31], "Ge7": [1.39, 0.42, 5.83], "Ge8": [5.92, 10.61, 8.27], "Ge9": [1.84, 3.31, 5.37], "Ge10": [2.24, 6.26, 4.77], "Ge11": [1.4, 2.48, 8.1], "Ge12": [11.34, 9.26, 7.46], "Ge13": [0.03, 0.58, 3.05], "Ge14": [2.13, 7.08, 8.0], "Ge15": [7.05, 9.04, 5.98], "Ge16": [1.27, 8.75, 3.51], "Ge17": [6.58, 1.39, 7.22], "Ge18": [6.08, 2.75, 1.65], "Ge19": [10.29, 5.98, 3.48], "Ge20": [3.29, 4.46, 1.14], "Ge21": [4.14, 5.23, 9.86], "Ge22": [1.81, 9.72, 6.42], "Ge23": [4.03, 10.02, 10.54], "Ge24": [-0.35, 6.58, 10.3], "Ge25": [3.63, 7.49, 2.4], "Ge26": [1.88, 1.79, 1.03], "Ge27": [6.91, 4.95, 11.27], "Ge28": [7.38, 5.02, 2.96], "Ge29": [11.21, 3.07, 3.67], "Ge30": [9.01, 1.97, 5.55], "Ge31": [6.43, 7.96, 3.19], "Ge32": [9.42, 6.96, 6.29], "Ge33": [11.46, 10.01, 1.29], "Ge34": [9.22, 1.82, 8.48], "Ge35": [9.28, 11.52, 6.87], "Ge36": [8.71, 6.24, 9.04], "O37": [11.63, 1.87, 2.5], "O38": [2.03, 3.4, 1.7], "O39": [2.29, 3.55, 7.04], "O40": [2.88, 4.55, 10.86], "O41": [0.54, 10.41, 0.48], "O42": [0.18, 3.42, 8.85], "O43": [-0.02, 9.72, 9.33], "O44": [9.75, 2.62, 7.01], "O45": [10.88, 11.55, 1.84], "O46": [1.59, 0.6, 2.27], "O47": [3.52, 6.52, 8.88], "O48": [2.37, 8.69, 2.14], "O49": [0.56, 1.89, -0.12], "O50": [5.15, 1.23, 10.16], "O51": [9.58, 0.33, 5.34], "O52": [1.99, 6.26, 6.47], "O53": [7.41, 7.42, 8.84], "O54": [8.11, 7.6, -0.08], "O55": [2.33, 1.67, 4.97], "O56": [-0.35, 4.98, 11.04], "O57": [7.47, 2.04, 8.59], "O58": [10.27, 6.95, 2.03], "O59": [6.99, 3.31, 3.04], "O60": [6.51, 3.29, 11.62], "O61": [4.78, 3.91, 1.82], "O62": [9.41, 0.08, 8.22], "O63": [2.63, 1.84, 9.15], "O64": [5.15, 8.23, 2.01], "O65": [6.4, 11.95, 7.29], "O66": [4.89, 1.72, 7.39], "O67": [8.73, 5.37, 3.98], "O68": [9.08, 5.65, 7.42], "O69": [2.01, 11.43, 6.69], "O70": [8.31, 10.18, 6.35], "O71": [6.22, 6.23, 3.46], "O72": [10.04, 9.28, 0.63], "O73": [10.02, 8.15, 7.45], "O74": [4.78, 3.89, 8.95], "O75": [5.81, 9.23, 7.19], "O76": [5.75, 1.04, 1.59], "O77": [2.24, 9.49, 4.76], "O78": [9.56, 2.81, 4.15], "O79": [-0.15, 12.2, 4.83], "O80": [3.34, 1.26, 0.28], "O81": [10.88, 10.87, 7.05], "O82": [10.2, 6.75, 9.81], "O83": [3.65, 7.04, 4.11], "O84": [11.3, 4.65, 2.97], "O85": [0.3, 7.75, 11.42], "O86": [0.6, 6.76, 8.8], "O87": [2.43, 4.57, 4.33], "O88": [7.99, 8.47, 2.6], "O89": [8.1, 4.91, 10.01], "O90": [4.17, 11.19, 11.86], "O91": [10.01, 2.49, 9.87], "O92": [5.13, 8.65, 10.6], "O93": [2.62, 8.74, 7.64], "O94": [0.89, 7.09, 3.99], "O95": [7.26, 2.0, 5.72], "O96": [0.08, 3.34, 5.4], "O97": [2.45, 9.33, 10.61], "O98": [4.36, 10.87, 9.03], "O99": [10.63, 6.73, 5.05], "O100": [-0.19, 9.58, 3.14], "O101": [7.88, 5.41, 1.32], "O102": [7.87, 7.52, 5.71], "O103": [6.14, 9.1, 4.48], "O104": [7.12, 10.16, 9.5], "O105": [0.17, 9.12, 6.52], "O106": [5.48, 5.87, 10.8], "O107": [0.64, 1.18, 7.22], "O108": [3.06, 6.14, 1.46], "Cl109": [6.92, 0.34, 4.27]}}, "gap_in_hse06_ev": 5.16, "gap_in_r2scan_ev": 3.88, "levels": [{"charges": "+1/0", "above_valence_edge_in_hse06_ev": 2.6, "below_conduction_edge_in_hse06_ev": 2.56, "above_valence_edge_in_r2scan_ev": 1.67}, {"charges": "0/−1", "above_valence_edge_in_hse06_ev": 2.0, "below_conduction_edge_in_hse06_ev": 3.16, "above_valence_edge_in_r2scan_ev": 1.11}, {"charges": "+1/−1", "above_valence_edge_in_hse06_ev": 2.3, "below_conduction_edge_in_hse06_ev": 2.86, "above_valence_edge_in_r2scan_ev": 1.39}], "vertical_levels": [{"from_charge": "0", "to_charge": "−1", "above_valence_edge_in_hse06_ev": 4.54, "below_conduction_edge_in_hse06_ev": 0.61}], "u_by_charge_in_hse06_ev": {"0": -0.6}, "states_in_hse06": [{"charge": "+1", "unpaired_electrons": 0, "carriers": "on or beside the defect", "lowest_of_the_charges_tried_at_fermi_levels": "below 2.30 eV", "formation_energy_in_hse06_ev": -1.41, "formation_energy_in_r2scan_ev": -0.7, "correction_included_in_hse06_ev": 0.31, "bonds_of_the_added_Cl": "O at 1.67 Å", "new_bonds_between_anions": ["O55–Cl109 at 1.67 Å"], "other_minima": [{"uncorrected_energy_over_this_in_hse06_ev": 0.71, "unpaired_electrons": 0}], "unpaired_electrons_tried_in_either_method": [0, 2], "starts": {"HSE06": 2, "r²SCAN": 28}, "largest_force_ev_per_angstrom": 0.015, "relaxed_positions_of_atoms_that_moved_over_0.15_angstrom": {"Ge7": [0.44, -0.11, 6.31], "O38": [2.15, 3.32, 1.76], "O39": [2.36, 3.35, 6.89], "O42": [0.4, 3.53, 8.87], "O43": [-0.15, 9.86, 9.33], "O55": [2.28, 1.75, 4.61], "O62": [9.6, 0.03, 8.19], "O63": [2.62, 1.64, 9.0], "O65": [6.61, 11.94, 7.34], "O69": [1.55, 11.34, 6.9], "O74": [4.63, 3.81, 8.9], "O79": [-0.36, 12.29, 4.83], "O80": [3.29, 1.11, 0.24], "O81": [10.91, 10.83, 6.8], "O91": [10.16, 2.49, 9.79], "O97": [2.4, 9.49, 10.48], "O105": [0.16, 8.97, 6.54], "O107": [0.32, 1.27, 7.3], "Cl109": [3.89, 1.47, 4.26]}}, {"charge": "0", "unpaired_electrons": 1, "carriers": "on or beside the defect", "formation_energy_in_hse06_ev": 1.19, "formation_energy_in_r2scan_ev": 0.97, "bonds_of_the_added_Cl": "none", "atoms_with_most_spin": [{"atom": "Cl109", "spin": 0.9}], "other_minima": [{"uncorrected_energy_over_this_in_hse06_ev": 0.06, "unpaired_electrons": 1, "carriers": "some trapped elsewhere in the film"}, {"uncorrected_energy_over_this_in_hse06_ev": 0.14, "unpaired_electrons": 1}], "unpaired_electrons_tried_in_either_method": [1], "starts": {"HSE06": 3, "r²SCAN": 37}, "largest_force_ev_per_angstrom": 0.026, "relaxed_positions_of_atoms_that_moved_over_0.15_angstrom": {"Cl109": [8.36, -0.09, 1.59]}}, {"charge": "−1", "unpaired_electrons": 0, "lowest_of_the_charges_tried_at_fermi_levels": "above 2.30 eV", "formation_energy_in_hse06_ev": 3.19, "formation_energy_in_r2scan_ev": 2.08, "correction_included_in_hse06_ev": 0.12, "bonds_of_the_added_Cl": "Ge at 2.13 Å", "unpaired_electrons_tried_in_either_method": [0], "starts": {"HSE06": 2, "r²SCAN": 18}, "largest_force_ev_per_angstrom": 0.021, "relaxed_positions_of_atoms_that_moved_over_0.15_angstrom": {"Ge3": [-0.53, 3.36, 10.59], "Ge18": [6.99, 2.14, 1.57], "Ge19": [9.94, 5.89, 3.36], "Ge20": [3.8, 4.54, 1.27], "Ge26": [2.12, 1.82, 1.16], "Ge27": [7.02, 4.8, 11.19], "Ge28": [6.99, 4.94, 2.67], "Ge30": [9.06, 2.07, 5.75], "Ge34": [9.24, 1.73, 8.67], "O37": [11.49, 1.87, 2.6], "O38": [2.79, 3.25, 1.89], "O40": [3.14, 4.53, 11.02], "O42": [0.17, 3.38, 9.01], "O44": [9.78, 2.61, 7.26], "O46": [1.66, 0.79, 2.48], "O49": [0.69, 2.16, 0.22], "O51": [9.59, 0.43, 5.46], "O55": [2.38, 1.69, 5.12], "O57": [7.49, 1.93, 8.74], "O59": [7.2, 3.17, 2.96], "O60": [6.78, 3.1, 11.48], "O61": [5.44, 4.36, 1.69], "O64": [5.08, 8.42, 2.01], "O67": [8.36, 5.4, 3.77], "O71": [6.07, 6.35, 3.28], "O74": [4.68, 3.87, 8.82], "O76": [5.52, 1.18, 1.56], "O78": [9.63, 3.03, 4.46], "O80": [3.12, 0.76, 0.23], "O84": [11.09, 4.65, 2.88], "O87": [2.6, 4.58, 4.43], "O88": [7.94, 8.61, 2.52], "O89": [8.24, 4.85, 9.95], "O90": [4.34, 11.16, 11.81], "O91": [10.09, 2.3, 10.07], "O95": [7.32, 2.09, 5.89], "O96": [0.17, 3.49, 5.34], "O99": [10.43, 6.61, 4.91], "O106": [5.69, 5.77, 10.56], "O108": [3.14, 6.11, 1.61], "Cl109": [8.52, 0.66, 1.64]}}]}